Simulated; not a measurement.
{"formula": "Tl3NpF7", "space_group": "Cm", "property": "magnetic ordering temperature, exchange couplings and magnons", "method": {"name": "r²SCAN+U (U = 1 eV on Np) fit to collinear orders' energies, with a classical Monte Carlo", "program": "The DFT code and UppASD 6.0.2", "known_error": "Our tests had too few crystals with such spins to give its error."}, "notes": ["These values belong to the calculated collinear order, which may well not be the real one, and another order would have others.", "The couplings are from the energies of collinear orders, with the relaxed crystal held. 10 runs were made, in cells of up to 22 atoms. The k-meshes have 24 points.", "The Curie–Weiss temperature is much rougher than an ordering temperature, and can have the wrong sign where couplings compete.", "With the same couplings, quantum spins S would have mean-field and Curie–Weiss temperatures (S + 1)/S times as large as these classical ones.", "With a U the couplings and magnons may still be too strong. Classical spins order too low, which can hide that in the temperature.", "The remaining notes are on the crystal's structure and ground state.", "The ground state's moments on neptunium are the spins alone, without the orbital moments that spin–orbit coupling brings. The real moments on neptunium, and their order, may be quite different, or they may vanish.", "With spin–orbit coupling a gap in r²SCAN+U is usually too narrow, so it needn't be nearer the real one than the gap without.", "r²SCAN+U can choose the wrong magnetic order, or give one to a crystal that really has none."], "caution": "Some of these results are doubtful; see the notes after them.", "values": {"curie_temperature_K": null}, "structure": {"cell": {"a": 8.567, "b": 8.425, "c": 7.056, "beta": 118.47}, "sites": [["Tl", "2a", 0, 0, 0], ["Tl", "4b", -0.005, 0.2456, 0.524], ["Np", "2a", 0.5433, 0, 0.0601], ["F", "2a", 0.3977, 0, 0.2495], ["F", "2a", 0.6345, 0, 0.8127], ["F", "2a", 0.8545, 0, 0.2354], ["F", "4b", 0.1383, 0.2755, 0.2572], ["F", "4b", 0.3585, 0.1755, 0.8408]], "relaxed_in": "r²SCAN+U (U = 1 eV on Np)", "starting_structure": "a calculated one from the Alexandria database"}, "ground_state": {"method": "r²SCAN+U", "program": "dft", "energy_above_hull_meV_per_atom": 3, "magnetic_order": "ferromagnetic", "kind_of_order_is_decided_in_this_method": false}, "notes_on_the_results": {"notes": ["Because of the f moments of Np, none of the figures below is given as a value.", "They are fitted to E = −Σ J e·e over pairs of unit vectors, so a positive J favours parallel spins. There are 5 couplings, out to 8.4 Å, which take in those of longer bonds. They have as many terms as there are energies, so nothing tests the fit. The spins are Np 3.0 μB, by the orders' net moments. Spin–orbit coupling is left out, and the functional describes the f moments of Np badly, so what follows may be far from the truth.", "The chief couplings in meV, each with the first atom's number of such neighbours: Np–Np 0.00 (4 at 6.01 Å), 0.00 (2 at 7.06 Å), 0.00 (4 at 7.55 Å), +0.01 (2 at 8.10 Å), +0.01 (2 at 8.43 Å).", "All of one atom's couplings add up to: Np +0.05 meV.", "In the model this order is stable against every small turn, so no spiral, canting or other order lies lower.", "In a classical Monte Carlo (UppASD) it orders at 0.14 K, against 0.20 K in mean field. The order's stiffness depends on distant couplings, which stand in for all longer ones, so the Monte Carlo's figure is rough. The Curie–Weiss temperature is +0.20 K for these classical spins.", "Magnons, by UppASD's linear spin-wave theory without anisotropy: their band is 0.06 meV wide, and the stiffness D of ħω = Dq² is 0.22 meV Å², the geometric mean of three principal values that run from 0.04 to 0.63. That is an exchange stiffness A of 0.00 pJ/m. But the long waves depend too much on distant couplings for that to be given as a value.", "The remaining notes are on the crystal's structure and ground state.", "The magnetic order is undecided, since the lowest states are too close to rank with confidence.", "The gap depends on the order: in r²SCAN+U and on the same k-points, another state, with opposed spins and no net moment, has a gap that is 0.09 eV wider."]}, "run_times": {"this_property": ["r²SCAN+U single point, 6 runs (22 atoms, 24 k-points, spin-polarised): 50 to 97 s each on 4 vCPUs (AMD EPYC), summing to 7.7 min.", "r²SCAN+U single point, 4 runs (22 atoms, 24 k-points, spin-polarised): 45 to 81 s each on 16 vCPUs (Intel Xeon), summing to 4.4 min.", "UppASD, classical Heisenberg Monte Carlo temperature scan with the model's ground state and spin waves (1 spin and 7 couplings per cell, supercells of some thousands of spins): 19 s on 16 vCPUs (AMD EPYC).", "Together these used 1.8 vCPU-hours."]}}